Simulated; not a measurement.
{"formula": "RhSbBr6", "space_group": "C2", "property": "electric field gradients and quadrupole couplings", "method": {"name": "r²SCAN+rVV10", "program": "dft", "known_error": "In our tests on 74 crystals, 83 quadrupole couplings of various elements lay typically 10% from the measured ones, and within 25% four times in five, though small ones can be far off."}, "notes": ["The gradients are for atoms at rest. Vzz is the tensor's principal value of largest size. A coupling is the size of eQVzz/h, for the isotope's tabulated quadrupole moment Q (Stone, IAEA, INDC(NDS)-0833, 2021). A site's number counts its element's sites in the structure's order.", "Spin–orbit coupling is left out, which can move the gradients at and beside Sb. In our tests it moved some heavy elements' by next to nothing, and Bi's in Bi₂Se₃ by over half."], "caution": "The crystal's structure or ground state is in some doubt; see the notes after the results.", "structure": {"cell": {"a": 6.695, "b": 11.628, "c": 6.531, "beta": 109.6}, "sites": [["Rh", "2a", 0, 0, 0], ["Sb", "2a", 0, 0.3328, 0], ["Br", "4c", 0.2252, 1.0026, 0.7632], ["Br", "4c", 0.2312, 0.1476, 0.248], ["Br", "4c", 0.2254, 0.8494, 0.2443]], "relaxed_in": "r²SCAN+rVV10", "starting_structure": "a calculated one from the Open Quantum Materials Database"}, "values": {"sites": {"Rh": {"Vzz_1e21_V_per_m2": 1.02, "asymmetry": 0.6}, "Sb": {"Vzz_1e21_V_per_m2": 3.7, "asymmetry": 0.2, "isotope": "121Sb", "quadrupole_coupling_size_MHz": 48.5, "highest_NQR_line_MHz": 14.4}, "Br1": {"Vzz_1e21_V_per_m2": -36.1, "asymmetry": 0.59, "Vzz_axis": "at 90° to its shortest bond (to Rh)", "isotope": "79Br", "quadrupole_coupling_size_MHz": 269, "highest_NQR_line_MHz": 142}, "Br2": {"Vzz_1e21_V_per_m2": -34.4, "asymmetry": 0.72, "Vzz_axis": "at 89° to its shortest bond (to Rh)", "isotope": "79Br", "quadrupole_coupling_size_MHz": 257, "highest_NQR_line_MHz": 139}, "Br3": {"Vzz_1e21_V_per_m2": -35.0, "asymmetry": 0.65, "Vzz_axis": "at 90° to its shortest bond (to Rh)", "isotope": "79Br", "quadrupole_coupling_size_MHz": 261, "highest_NQR_line_MHz": 139}}}, "ground_state": {"method": "r²SCAN+rVV10", "program": "dft", "energy_above_hull_meV_per_atom": 39, "magnetic_order": "none"}, "notes_on_the_results": {"notes": ["By Löwdin's projections, Br1's p orbital along the axis of Vzz holds 1.96 electrons, and the two across it 1.64 each on average; Br2's p orbital along the axis of Vzz holds 1.96 electrons, and the two across it 1.65 each on average; Br3's p orbital along the axis of Vzz holds 1.96 electrons, and the two across it 1.65 each on average. These counts move charge from anions to cations, so they compare only between sites with like neighbours, and to about 0.03 electron. In our tests such counts followed large changes of a gradient, but not always those of about 10%.", "The remaining notes are on the crystal's structure and ground state.", "In our tests on compounds of Rh, Ir, Pd, Pt or Au with oxygen or a halogen, so narrow a gap in r²SCAN+rVV10 was typically 45 to 65% narrower than HSE06's, which may itself be too wide."]}, "run_times": {"this_property": ["r²SCAN+rVV10 single point with electric field gradients (8 atoms, 180 k-points): 47 s on 4 vCPUs (Intel Xeon).", "r²SCAN+rVV10 single point (8 atoms, 180 k-points): 51 s on 4 vCPUs (Intel Xeon).", "Together these used 6.5 vCPU-minutes."]}}